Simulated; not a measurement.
{"series": "Knocking Ge, kicked with any ligands of its own, off bare Ge(100), with buckled dimers (p(2×2)), along the normal, after a modification (added F)", "what_changes": "the coverage, and with it the site", "about": "These values are gathered from the members' own records, and the series may have further members that aren't given here. A pair of members is compared in the methods that have both. The methods disagree on it if two put it in opposite orders, each by more than any stated margin, and it's otherwise too close to tell if one is within that margin. Signs are counted likewise. A percentage is null where the mean size is within the margin. Agreement between methods doesn't show that they're right.", "quantities": [{"quantity": "the least kick that takes it off, in eV", "methods_and_checks": ["Molecular dynamics in r²SCAN in VASP, on few k-points, with each threshold found to within 3%. Where surfaces are compared, each has one site, chosen for its few bonds to the host, and beside a foreign atom if any is. It needn't be the easiest site. A group's atoms all get the same velocity, and the threshold for a recoil of just one of them could be quite different. A sample was searched again in other functionals. Three thresholds in r²SCAN were checked against electron-beam damage. A threshold's largest part is the energy to free an atom, which was checked by 24 elements' cohesive energies, without zero-point or spin–orbit terms. In r²SCAN those are a mean of 0.36 eV (6%) off, and the differences between elements 0.51 eV (25%), of which 94% have the right sign. The three thresholds meet the marks that were set beforehand, but those differences miss theirs, of 20%, so a comparison between elemental solids is rough."], "members": [{"member": "none: Ge from atom 49, with 3 bonds to Ge", "note": "After a weaker kick it comes back while moving fast sideways, and might then bounce off.", "r²SCAN": 6.54}, {"member": "2 in the cell, or 1.6 per nm²: GeF from atom 71, with 3 bonds to Ge", "r²SCAN": 5.56}, {"member": "4 in the cell, or 3.1 per nm²: GeF from atom 50, with 3 bonds to Ge", "note": "After a weaker kick it comes back while moving fast sideways, and might then bounce off.", "r²SCAN": 5.52}, {"member": "6 in the cell, or 4.7 per nm²: GeF from atom 65, with 3 bonds to Ge", "note": "After a weaker kick it comes back while moving fast sideways, and might then bounce off.", "r²SCAN": 5.89}, {"member": "8 in the cell, or 6.3 per nm²: GeF from atom 64, with 3 bonds to Ge", "r²SCAN": 5.91}, {"member": "12 in the cell, or 9.4 per nm²: GeF from atom 50, with 4 bonds to F and Ge", "note": "Its own record lists doubts.", "r²SCAN": 5.72}, {"member": "16 in the cell, or 12.5 per nm²: GeF from atom 40, with 4 bonds to F and Ge", "r²SCAN": 5.46}, {"member": "20 in the cell, or 15.6 per nm²: GeF₃ from atom 74, with 1 bond to Ge", "r²SCAN": 3.63}]}, {"quantity": "the frozen removal energy, in eV", "methods_and_checks": ["In VASP, on few k-points. The energy to take the kicked atoms far away with every atom frozen, theirs and the slab's, as single points on the r²SCAN structure. The slab and the free atoms are each neutral, and each the lowest that a few starting spins led to. The other methods start from r²SCAN's electronic states, and only rVV10 has long-range dispersion. Nothing relaxes, so it's more than a desorption energy. It can't be measured."], "members": [{"member": "none: Ge from atom 49, with 3 bonds to Ge", "r²SCAN": 5.15, "r²SCAN+rVV10": 5.29, "PBEsol": 5.23, "RPBE": 4.39, "HSE06": 5.24}, {"member": "2 in the cell, or 1.6 per nm²: GeF from atom 71, with 3 bonds to Ge", "r²SCAN": 4.57, "r²SCAN+rVV10": 4.74, "PBEsol": 4.42, "RPBE": 3.52, "HSE06": 4.7}, {"member": "4 in the cell, or 3.1 per nm²: GeF from atom 50, with 3 bonds to Ge", "r²SCAN": 4.55, "r²SCAN+rVV10": 4.72, "PBEsol": 4.4, "RPBE": 3.5, "HSE06": 4.68}, {"member": "6 in the cell, or 4.7 per nm²: GeF from atom 65, with 3 bonds to Ge", "r²SCAN": 4.74, "r²SCAN+rVV10": 4.92, "PBEsol": 4.64, "RPBE": 3.75, "HSE06": 4.82}, {"member": "8 in the cell, or 6.3 per nm²: GeF from atom 64, with 3 bonds to Ge", "r²SCAN": 4.71, "r²SCAN+rVV10": 4.9, "PBEsol": 4.59, "RPBE": 3.71, "HSE06": 4.78}, {"member": "12 in the cell, or 9.4 per nm²: GeF from atom 50, with 4 bonds to F and Ge", "note": "Its own record lists doubts.", "r²SCAN": 5.21, "r²SCAN+rVV10": 5.48, "PBEsol": 5.09, "RPBE": 3.87, "HSE06": 5.32}, {"member": "16 in the cell, or 12.5 per nm²: GeF from atom 40, with 4 bonds to F and Ge", "r²SCAN": 5.15, "r²SCAN+rVV10": 5.37, "PBEsol": 5.05, "RPBE": 3.8, "HSE06": 5.18}, {"member": "20 in the cell, or 15.6 per nm²: GeF₃ from atom 74, with 1 bond to Ge", "r²SCAN": 2.85, "r²SCAN+rVV10": 3.18, "PBEsol": 2.7, "RPBE": 1.73, "HSE06": 2.58}], "agreement": {"margin": 0.1, "all methods": {"on_each_member's_sign": {"agree": 8, "disagree": 0}, "on_each_pair's_order": {"agree": 19, "disagree": 1, "too_close_to_tell": 8}}, "r²SCAN+rVV10 against r²SCAN": {"on_each_member's_sign": {"agree": 8, "disagree": 0}, "on_each_pair's_order": {"agree": 23, "disagree": 0, "too_close_to_tell": 5}, "mean_difference": 0.209, "mean_absolute_difference_as_percent_of_the_mean_size": 4.5, "mean_absolute_difference_in_changes_between_members_as_percent_of_their_mean_size": 9.3}, "PBEsol against r²SCAN": {"on_each_member's_sign": {"agree": 8, "disagree": 0}, "on_each_pair's_order": {"agree": 23, "disagree": 0, "too_close_to_tell": 5}, "mean_difference": -0.101, "mean_absolute_difference_as_percent_of_the_mean_size": 2.6, "mean_absolute_difference_in_changes_between_members_as_percent_of_their_mean_size": 9.4}, "RPBE against r²SCAN": {"on_each_member's_sign": {"agree": 8, "disagree": 0}, "on_each_pair's_order": {"agree": 21, "disagree": 0, "too_close_to_tell": 7}, "mean_difference": -1.08, "mean_absolute_difference_as_percent_of_the_mean_size": 23.4, "mean_absolute_difference_in_changes_between_members_as_percent_of_their_mean_size": 29.3}, "HSE06 against r²SCAN": {"on_each_member's_sign": {"agree": 8, "disagree": 0}, "on_each_pair's_order": {"agree": 21, "disagree": 0, "too_close_to_tell": 7}, "mean_difference": 0.0462, "mean_absolute_difference_as_percent_of_the_mean_size": 2.5, "mean_absolute_difference_in_changes_between_members_as_percent_of_their_mean_size": 16.1}}}]}